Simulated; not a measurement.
{"formula": "Ti4GaC2", "space_group": "Cmcm", "property": "Raman spectrum", "method": {"name": "harmonic modes at Γ, from force constants by perturbation theory in r²SCAN", "program": "The DFT code, with our own scripts for the modes and their symmetries", "known_error": "In our tests on 8 metals, half of 23 measured Raman lines were met within 2.1%, but three were 13 to 15% off."}, "notes": ["Only a few kinds of bond are examined in naming a mode's motion, so it may also stretch others.", "The lines' areas aren't calculated.", "The k-points can move a metal's low modes far: in our tests a denser mesh raised one by half in one metal, and made a large imaginary one real in another."], "caution": "Some of these results are doubtful; see the notes after them.", "values": {"lines_allowed_by_symmetry": 18, "strongest_line_cm-1": null, "strongest_line_percent_of_area": null, "strongest_line_efficiency_1e-9_per_cm_per_sr": null, "total_efficiency_1e-9_per_cm_per_sr": null, "lines": [{"frequency_cm-1": 139, "symmetry": "B1g", "kinetic_energy_and_motion": "Ga 64%, Ti 35%"}, {"frequency_cm-1": 142, "symmetry": "Ag", "kinetic_energy_and_motion": "Ga 63%, Ti 36%"}, {"frequency_cm-1": 155, "symmetry": "B3g", "kinetic_energy_and_motion": "Ga 88%"}, {"frequency_cm-1": 225, "symmetry": "B3g", "kinetic_energy_and_motion": "Ti 95%"}, {"frequency_cm-1": 251, "symmetry": "Ag", "kinetic_energy_and_motion": "Ti 70%, Ga 28%"}, {"frequency_cm-1": 257, "symmetry": "B1g", "kinetic_energy_and_motion": "Ti 64%, Ga 35%"}, {"frequency_cm-1": 267, "symmetry": "B3g", "kinetic_energy_and_motion": "Ti 87%"}, {"frequency_cm-1": 283, "symmetry": "B2g", "kinetic_energy_and_motion": "Ti 95%"}, {"frequency_cm-1": 292, "symmetry": "Ag", "kinetic_energy_and_motion": "Ti 94%"}, {"frequency_cm-1": 300, "symmetry": "B1g", "kinetic_energy_and_motion": "Ti 96%"}, {"frequency_cm-1": 365, "symmetry": "B3g", "kinetic_energy_and_motion": "Ti 90%"}, {"frequency_cm-1": 381, "symmetry": "Ag", "kinetic_energy_and_motion": "Ti 90%"}, {"frequency_cm-1": 555, "symmetry": "B3g", "kinetic_energy_and_motion": "C 91%; stretches Ti–C"}, {"frequency_cm-1": 564, "symmetry": "B2g", "kinetic_energy_and_motion": "C 95%; stretches Ti–C"}, {"frequency_cm-1": 566, "symmetry": "B1g", "kinetic_energy_and_motion": "C 95%; stretches Ti–C"}, {"frequency_cm-1": 575, "symmetry": "Ag", "kinetic_energy_and_motion": "C 96%; stretches Ti–C"}, {"frequency_cm-1": 623, "symmetry": "B3g", "kinetic_energy_and_motion": "C 93%; stretches Ti–C"}, {"frequency_cm-1": 632, "symmetry": "Ag", "kinetic_energy_and_motion": "C 94%; stretches Ti–C"}], "optical_modes_by_where_symmetry_allows_them": {"Raman": "6Ag + 4B1g + 2B2g + 6B3g", "infrared": "7B1u + 7B2u + 4B3u", "neither Raman nor infrared": "3Au"}}, "structure": {"cell": {"a": 3.151, "b": 10.484, "c": 11.01}, "sites": [["Ti", "4a", 0, 0, 0], ["Ti", "4c", 0, 0.4163, 0.25], ["Ti", "8f", 0, 0.259, 0.6043], ["Ga", "4c", 0, 0.1106, 0.25], ["C", "8f", 0, 0.3652, 0.0593]], "relaxed_in": "r²SCAN", "starting_structure": "a calculated one from the Alexandria database"}, "ground_state": {"method": "r²SCAN", "program": "dft", "energy_above_hull_meV_per_atom": 36, "magnetic_order": "none"}, "notes_on_the_results": {"notes": ["In r²SCAN the crystal has no gap, so any laser would be in resonance.", "A separate calculation of its harmonic spectrum, by frozen waves, found no imaginary mode at its own wavevectors."]}, "run_times": {"this_property": ["r²SCAN DFPT Γ-point phonons with their ground state (14 atoms, 576 k-points): 21 min on 16 vCPUs (AMD EPYC)."]}}